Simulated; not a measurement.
{"formula": "Sc3RuC4", "space_group": "C2/m", "property": "surface energy and work function", "of": {"face": "(0 0 1)", "terminations": ["Sc, with Sc at 0.60 Å, 2 C at 1.20 Å and Ru at 1.70 Å beneath it as cut", "Sc, with 2 C at 0.59 Å and Ru at 1.10 Å beneath it as cut"]}, "method": {"name": "r²SCAN on a slab", "program": "dft", "known_error": "In our r²SCAN tests, work functions were 0.2 eV too low on average and up to 0.7 (37 faces of 16 crystals), and five elements' mean surface energies within 21% of measurement; compounds' are untested."}, "notes": ["The surface stress is rough: in our test on one face of a metal, it went from 0.8 to 1.9 N/m with the mesh and the thickness.", "The slab's two sides differ, so its energy and stress are their means, and any pair of numbers is in the order of the terminations.", "The slab is bare and stoichiometric. A learned potential (PET-OMat) chose its cut and starting positions, from which r²SCAN relaxed it, with its middle held. A reconstruction may have been missed, and no other thickness was tried."], "structure": {"cell": {"a": 12.803, "b": 4.471, "c": 6.678, "beta": 105.13}, "sites": [["Sc", "2a", 0, 0, 0], ["Sc", "2c", 0, 0, 0.5], ["Sc", "4i", 0.3094, 0, 0.4044], ["Sc", "4i", 0.3113, 0, 0.9061], ["Ru", "4i", 0.4997, 0, 0.2641], ["C", "8j", 0.1285, 0.1596, 0.315], ["C", "8j", 0.1294, 0.1592, 0.8138]], "relaxed_in": "r²SCAN", "starting_structure": "a measured one from the Crystallography Open Database", "slab": {"atoms": 32, "thickness_A": 12.9, "surface_cell": {"a": 4.47, "b": 6.78, "gamma": 70.7}}}, "values": {"mean_surface_energy_J_per_m2": 2.2, "work_function_eV": [2.98, 2.49], "mean_tensile_surface_stress_averaged_over_directions_N_per_m": 1.4, "outer_atoms_move_out_from_slab_middle_A": [{"Sc": -0.17}, {"Sc": -0.15}]}, "ground_state": {"method": "r²SCAN", "program": "dft", "energy_above_hull_meV_per_atom": 0, "magnetic_order": "none"}, "notes_on_the_results": {"notes": ["The cut breaks 27.9 Sc–C (2.38 to 2.42 Å), 24.5 Sc–Sc (3.17 to 3.34 Å) and 14.0 Sc–Ru (2.85 to 2.92 Å) bonds per nm², for the two new faces together.", "Another cut of this face gives 2.16 J/m²."]}, "run_times": {"this_property": ["The learned potential PET-OMat, first guess at the structure, which DFT may not use (16 atoms): 11 s on 4 vCPUs (AMD EPYC).", "The learned potential PET-OMat, screening and relaxations of candidate slabs, 3 runs (at most 112 atoms): from 2.1 min (1 face) to 9.5 min (16 faces) on 16 vCPUs (AMD EPYC), summing to 14 min.", "r²SCAN relaxation in a fixed cell, 6 runs (cell with vacuum): from 36 s (32 atoms, 54 k-points, 6 steps) to 2.5 min (64 atoms, 25 k-points, 9 steps) on 16 vCPUs (AMD EPYC), summing to 10 min.", "r²SCAN single point, 11 runs: from 33 s (32 atoms, 117 k-points, cell with vacuum) to 98 s (64 atoms, 49 k-points, cell with vacuum) on 16 vCPUs (AMD EPYC), summing to 12 min.", "Together these used 9.6 vCPU-hours.", "These runs were for 6 cuts of its faces together."]}}